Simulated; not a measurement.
{"formula": "C6H6LiNO4", "space_group": "P2_1/c", "property": "band gap", "method": {"name": "HSE06, without phonons or spin–orbit coupling, but for the values that name the coupling", "program": "dft", "known_error": "In our tests on 150 semiconductors to which it gave 1 to 4 eV, HSE06 missed the measured gap by 0.3 eV on average, and was up to about 1 eV too narrow in ionic ones."}, "notes": ["HSE06's band edges were sought on its k-mesh, at points where the ground state's bands lie at or near their edges, and where its own levels pointed to a narrower gap. So a place that symmetry doesn't fix is usually taken from those bands, and is only rough.", "Coordinates of k are in the reciprocal axes of the conventional cell."], "values": {"band_gap_eV": 3.82, "gap_type": "indirect", "valence_top_at": "Γ", "conduction_bottom_at": "zone-boundary point k = (0.5, 0, 0)", "least_direct_gap_eV": 3.95, "least_direct_gap_at": "near k = (0.3, 0, 0.05)", "band_gap_with_spin_orbit_eV": 3.82}, "structure": {"cell": {"a": 8.541, "b": 9.93, "c": 7.865, "beta": 89.1}, "sites": [["Li", "4e", 0.0888, 0.1005, 0.0591], ["C", "4e", 0.0506, 0.6518, 0.772], ["C", "4e", 0.1701, 0.6086, 0.8992], ["C", "4e", 0.1883, 0.0268, 0.4401], ["C", "4e", 0.2618, 0.7024, 0.9841], ["C", "4e", 0.2903, 0.0648, 0.5645], ["C", "4e", 0.367, 0.6607, 0.1042], ["O", "4e", 0.0116, 0.2355, 0.2064], ["O", "4e", 0.0201, 0.571, 0.6532], ["O", "4e", 0.3139, 0.1107, 0.0375], ["O", "4e", 0.4735, 0.012, 0.7635], ["N", "4e", 0.3778, 0.5283, 0.1453], ["H", "4e", 0.1204, 0.1044, 0.3779], ["H", "4e", 0.2509, 0.6908, 0.4584], ["H", "4e", 0.3079, 0.168, 0.6039], ["H", "4e", 0.3669, 0.0817, 0.9319], ["H", "4e", 0.383, 0.077, 0.1262], ["H", "4e", 0.4427, 0.7276, 0.1739]], "relaxed_in": "r²SCAN+rVV10", "starting_structure": "a measured one from the Crystallography Open Database"}, "ground_state": {"method": "r²SCAN+rVV10", "program": "dft", "energy_above_hull_meV_per_atom": 256, "band_gap_eV": 2.98, "magnetic_order": "none"}, "notes_on_the_results": {"notes": ["Spin–orbit coupling doesn't change the gap in r²SCAN on this structure, and so is taken not to change HSE06's."]}, "run_times": {"this_property": ["HSE06 single point with band energies (72 atoms, 16 k-points, bands at 5 k-points): 37 s on 32 vCPUs (AMD EPYC).", "r²SCAN single point, 2 runs (72 atoms): 9 s (16 k-points) and 18 s (60 k-points) on 16 vCPUs (AMD EPYC).", "r²SCAN single point with band energies, 3 runs (72 atoms, 16 k-points): from 15 s (bands at 21 k-points) to 28 s (bands at 69 k-points) on 16 vCPUs (AMD EPYC), summing to 59 s.", "r²SCAN+SOC single point with band energies (72 atoms, 16 k-points, with a search for the band edges over many further k-points): 34 s on 16 vCPUs (AMD EPYC).", "Together these used 52 vCPU-minutes.", "Of these, the runs added for a study of the band edges with spin–orbit coupling (methods run: r²SCAN, r²SCAN+SOC) used 32 vCPU-minutes.", "A calculation may also rest on runs that weren't added for it."]}}